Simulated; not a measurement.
{"formula": "CsFeGaF6", "space_group": "C2", "property": "magnetic ground state among collinear orders", "method": {"name": "r²SCAN+U (U = 2.5 eV on Fe)", "program": "dft", "known_error": "On oxides and halides with a U in our tests, it told rightly whether a magnet has a net moment or is an antiferromagnet in 158 of 184, missed measured ordered moments by 0.3 μB on average, and gave an order to 10 of 11 that really have none. Its competing phases and elements may have used any of our builds. Put on one zero, their energies agreed within 0.13 meV per atom in nine of ten, but about one magnetic run in fifty ended in another state."}, "notes": ["The moments are spins alone, and a site's is that within a sphere whose radius is about 0.4 of its atom's shortest bond.", "The crystal's structure is within 0.1 Å of space group P312.", "In our tests on five chlorides and bromides, the gap in r²SCAN with a U was up to 1.5 eV too narrow. We have tested no fluoride, whose gap may be several eV too narrow.", "With a U, an order of the d orbitals can distort a crystal far more than it really does."], "caution": "Some of these results are doubtful; see the notes after them.", "values": {"magnetic_order": "ferromagnetic", "kind_of_order_is_decided_in_this_method": false, "net_moment_μB_per_formula_unit": 4.0, "magnetisation_T": 0.29, "site_moments_μB": {"Fe": 3.5}, "list_of_orders": [{"order": "spins opposed in none of the Fe–Fe pairs at 5.37 Å, all at 5.40 Å and all at 6.46 Å", "energy_meV_per_magnetic_atom": -0.1}, {"order": "spins opposed in none of the Fe–Fe pairs at 5.37 Å, all at 5.40 Å and none at 6.46 Å", "energy_meV_per_magnetic_atom": -0.1}, {"order": "spins opposed in all of the Fe–Fe pairs at 5.37 Å, half at 5.40 Å and all at 6.46 Å", "energy_meV_per_magnetic_atom": -0.1}, {"order": "spins opposed in all of the Fe–Fe pairs at 5.37 Å, half at 5.40 Å and none at 6.46 Å", "energy_meV_per_magnetic_atom": -0.1}, {"order": "parallel spins", "energy_meV_per_magnetic_atom": 0}]}, "structure": {"cell": {"a": 5.37, "b": 9.363, "c": 6.459, "beta": 90.05}, "sites": [["Cs", "2a", 0, 0, 0], ["Fe", "2b", 0, 0.3331, 0.5], ["Ga", "2b", 0, 0.666, 0.5], ["F", "4c", 0.1141, 0.511, 0.3339], ["F", "4c", 0.1697, 0.7989, 0.3303], ["F", "4c", 0.2059, 0.1836, 0.3368]], "relaxed_in": "r²SCAN+U (U = 2.5 eV on Fe)", "starting_structure": "a calculated one from the Alexandria database"}, "ground_state": {"method": "r²SCAN+U", "program": "dft", "energy_above_hull_meV_per_atom": 44}, "notes_on_the_results": {"notes": ["By their coarse meshes of k-points, the list's energies can be several meV off.", "The lowest orders that were compared lie within 1 meV per magnetic atom of each other, so in this method the crystal would order only below about 10 K, if at all, unless other pairs of spins couple more strongly.", "The crystal's relaxation began in space group P312 with 9 atoms in the primitive cell, and didn't keep that symmetry.", "The crystal lies 44 meV per atom above another structure of this formula, one built by analogy with a form of CsAgFeF₆, in space group Imma.", "The magnetic order is undecided, since the lowest states are too close to rank with confidence. One of them has opposed spins and no net moment, and the values are for another.", "No state is clearly lower than this one, of those found from seven collinear starts. The list's distances and energies, per Fe, are from rougher runs with fewer k-points, on the structure relaxed from parallel spins. With the full k-points, and relaxed only where that promised a gain, the best other state lies 0.1 meV per Fe lower. That is so slight that parallel spins are shown by convention. The gap depends on the order: in r²SCAN+U and on the same k-points, another state, with opposed spins and no net moment, has a gap that is 0.07 eV wider. The list leaves out further states, from 0.0 up.", "The electrons with a U may settle in several states, and this is the lowest that a search found in this cell. The orbitals with a U have less symmetry than the starting structure, and the atoms were free to follow."]}}